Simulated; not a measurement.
{"formula": "La2Au6Si3", "space_group": "P-62m", "property": "electron–phonon coupling and superconductivity", "method": {"name": "An attempt at harmonic phonons and their coupling to the electrons by linear response in r²SCAN, without spin–orbit coupling", "program": "dft", "known_error": "In our tests, several metals that have been made had an imaginary phonon in PBEsol, and of the 48 that didn't, three had one in r²SCAN."}, "values": {"electron_phonon_coupling_lambda": null, "superconducting_temperature_K": null}, "structure": {"cell": {"a": 7.692, "c": 4.415}, "sites": [["La", "2c", "1/3", "2/3", 0], ["Au", "3f", 0.2115, 0, 0], ["Au", "3g", 0.6685, 0, 0.5], ["Si", "3g", 0.3464, 0, 0.5]], "relaxed_in": "r²SCAN", "starting_structure": "a calculated one from the Alexandria database"}, "ground_state": {"method": "r²SCAN", "program": "dft", "energy_above_hull_meV_per_atom": 0, "magnetic_order": "none"}, "notes_on_the_results": {"notes": ["No value is given. Its phonons are real at the calculated wavevectors but come out imaginary between them, as they do in a crystal that is nearly unstable, or on a mesh that is too coarse. One such is 2.0i meV, at q = (0.33, 0.33, 0) in the reciprocal axes of the cell that is given, which may be a real instability or the interpolation's fault. There were 2 runs, in which the phonons' mesh, the k-points and the Fermi surface's mesh stood for supercells of the following widths. At 13, 40 and 79 Å, some phonons came out imaginary between the calculated wavevectors. At 15, 31 and 92 Å, the same happened. No larger mesh was tried, by our limits on a calculation's memory and time. Spin–orbit coupling is left out, which may matter with Au."]}, "run_times": {"this_property": ["r²SCAN single point, 2 runs (11 atoms): 9 s (45 k-points) and 34 s (539 k-points) on 4 vCPUs (Intel Xeon).", "r²SCAN relaxation (11 atoms, 225 k-points, 2 steps): 11 s on 16 vCPUs (Intel Xeon).", "r²SCAN DFPT electron–phonon coupling with its ground state, Boltzmann resistivity and Eliashberg equations, completed despite an imaginary phonon (11 atoms, 324 k-points, 12-point q-mesh, 2,592-point fine k- and q-mesh): 13 min on 60 vCPUs (Intel Xeon).", "r²SCAN DFPT electron–phonon coupling with its ground state, Boltzmann resistivity and Eliashberg equations, stopped early after an imaginary phonon (11 atoms, 128 k-points, 16-point q-mesh): 2.3 h on 60 vCPUs (Intel Xeon).", "Together these used 149 vCPU-hours."]}}